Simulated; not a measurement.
{"formula": "Ca3Ga2N4", "space_group": "C2/c", "property": "self-trapping of a carrier as a small polaron", "of": {"carrier": "hole"}, "method": {"name": "r²SCAN supercell at one k-point, searched from several distortions in PBEsol, with the carrier's self-interaction avoided by taking its energy from an orbital of the distorted, neutral cell and its forces from a run with a twentieth of it", "program": "VASP 6.6.1, with our DFT code for the permittivities", "known_error": "In 34 cases in oxides and halides, of which only three were free holes, it agreed with measurement on whether a carrier traps itself."}, "notes": ["A starting distortion around a single atom was calculated for N, and for no other element.", "Only a few of the crystal's bonds and sites were distorted, so a trap elsewhere isn't ruled out.", "The remaining notes are on the crystal's structure and ground state.", "The gap in r²SCAN is typically 20 to 30% too narrow, by our tests."], "values": {"trapping_energy_eV": 0.0}, "structure": {"cell": {"a": 10.628, "b": 8.321, "c": 5.553, "beta": 91.19}, "sites": [["Ca", "4e", 0, 0.1016, 0.25], ["Ca", "8f", 0.1163, 0.3647, 0.5449], ["Ga", "8f", 0.203, 0.1192, 0.9054], ["N", "8f", 0.1178, 0.325, 0.0185], ["N", "8f", 0.158, 0.0812, 0.568]], "relaxed_in": "r²SCAN", "starting_structure": "a measured one from the Crystallography Open Database"}, "ground_state": {"method": "r²SCAN", "program": "our DFT code", "energy_above_hull_meV_per_atom": 0, "magnetic_order": "none"}, "notes_on_the_results": {"notes": ["The supercell has 72 atoms, and its images lie 10.0 Å apart. In that cell, at one mean-value k-point, away from Γ, VASP relaxed two starting distortions with PBEsol, in which none bound the hole, and then the likeliest of them with r²SCAN. In r²SCAN, at that k-point, the undistorted cell's highest filled orbital is 82% on N and 13% on Ga, counting only what lies within spheres about the atoms.", "No self-trapped hole was found. From the likeliest starting structure it spread too far to count as localised in both functionals, even when the forces that it exerts on the atoms were artificially increased. So the trapping energy is given as 0. A large polaron, wider than the cell, isn't ruled out."]}, "run_times": {"this_property": ["Our DFT code, r²SCAN single point (18 atoms, 36 k-points): 9 s on 4 vCPUs (AMD EPYC).", "Our DFT code, r²SCAN DFPT Γ-point phonons, permittivity and Born charges with their ground state (18 atoms, 72 k-points, further k-points of its own for the field's response): 47 s on 16 vCPUs (AMD EPYC).", "pydefect, finite-size charge corrections, 3 runs: 2 to 3 s each on 4 vCPUs (Intel Xeon), summing to 7 s."]}}